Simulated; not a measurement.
{"formula": "NdNi2Bi2", "space_group": "P4/nmm", "property": "Bader charges", "method": {"name": "r²SCAN, with Bader's analysis of the density", "program": "our DFT code", "known_error": "In our tests on ten compounds of lanthanides with 4f in the core, our DFT code's charge on the lanthanide was 0.03 to 0.08 e higher than VASP's, and no other element's differed by more."}, "notes": ["Sites are numbered by element in the order of the structure's list, and are given only where an element's atoms differ by 0.05 e or more.", "A Bader charge is not an oxidation state: in a salt it's usually smaller, and in an alloy it also counts how the atoms share the space.", "Our own script averages the atoms' charges, and gives any maximum of the density on a bond between two like atoms of a non-metal or metalloid to those atoms.", "Electrons between the atoms, as in an electride, count as an atom's unless the density has a maximum there.", "The values leave out spin–orbit coupling.", "The remaining notes are on the crystal's structure and ground state.", "Nd is calculated as trivalent, with its 4f electrons held in the core, so their moment and levels are left out. Its PAW file is pslibrary's, regenerated with an added f projector that was set by agreement with VASP.", "The ground state's values with spin–orbit coupling are our DFT code's without it, plus the changes that VASP finds in r²SCAN, since our DFT code can't add it with our PAW files that hold 4f electrons in the core."], "values": {"mean_charges_e": {"Nd": 1.54, "Ni": -0.41, "Bi": -0.36}, "charges_of_unlike_sites_e": {"Bi1": -0.22, "Bi2": -0.49}, "mean_basin_volumes_Å3": {"Nd": 21.9, "Ni": 16.2, "Bi": 26.8}}, "structure": {"origin_choice": 2, "cell": {"a": 4.617, "c": 10.128}, "sites": [["Nd", "2c", 0.25, 0.25, 0.2302], ["Ni", "2a", 0.75, 0.25, 0], ["Ni", "2c", 0.25, 0.25, 0.6244], ["Bi", "2b", 0.75, 0.25, 0.5], ["Bi", "2c", 0.25, 0.25, 0.8752]], "relaxed_in": "r²SCAN", "starting_structure": "a calculated one from the Materials Project"}, "ground_state": {"method": "r²SCAN", "program": "our DFT code", "energy_above_hull_meV_per_atom": 127, "magnetic_order_without_4f_moments": "none"}, "run_times": {"this_property": ["Our DFT code, r²SCAN single point with Bader charges (10 atoms, 432 k-points): 36 s on 4 vCPUs (AMD EPYC)."]}}